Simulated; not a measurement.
{"formula": "NaOH·4H2O", "space_group": "C2", "property": "relaxed structure and formation energy", "method": {"name": "r²SCAN+rVV10", "program": "dft", "known_error": "On molecular and organic crystals with hydrogen in our tests, none with a Hubbard U, it put 14 formation energies 0.1 eV per atom below their measured enthalpies, and made volumes 5% too small, on average. Its competing phases and elements may have used any of our builds. Put on one zero, their energies agreed within 0.13 meV per atom in nine of ten, but about one magnetic run in fifty ended in another state."}, "notes": ["A learned potential took the relaxation's first steps, and DFT finished it. No distortion of lower symmetry was looked for, except any that an order of spins or orbitals brings, so the crystal may be unstable against one.", "The hull is built from a list of measured and predicted phases of these elements, in the same method. Most of those were relaxed by a learned potential and then loosely by DFT, which in a few left the potential's cell as it was.", "The formation energy leaves out zero-point energy, which matters with so much hydrogen.", "A label such as O1 counts that element's sites, in the structure's order.", "The formation energy is relative to bcc Na, O₂ molecules and H₂ molecules.", "The relaxed crystal is itself among the listed phases, one from the Materials Project.", "The gap in r²SCAN+rVV10 is typically 20 to 30% too narrow, by our tests."], "values": {"formation_energy_eV_per_atom": -1.171, "energy_above_hull_meV_per_atom": 0, "cohesive_energy_eV_per_atom": 3.6, "band_gap_eV": 5.16, "gap_is_direct": false, "least_direct_gap_eV": 5.34, "density_g_per_cm3": 1.46, "volume_Å3_per_atom": 8.49, "magnetic_order": "none", "dimensions_of_bonding": 1, "is_polar": true, "nearest_neighbours_Å": {"O–H": 0.97, "Na–O": 2.32}, "neighbours": {"Na": "5 O at 2.32 to 2.38 Å [NaO₅ trigonal bipyramid]", "O1 and O2": "2 H at 0.98 to 0.99 Å (103 to 104° apart) and 2 Na at 2.34 to 2.38 Å (Na–O–Na 95 to 117°)", "O3": "2 H at 1.00 Å (105° apart)", "O4": "2 H at 0.98 and 0.99 Å (106° apart) and 1 Na at 2.32 Å", "O5": "1 H at 0.97 Å", "H1 and H2": "1 O at 0.98 Å, facing 1 O at 1.76 to 1.80 Å (O–H···O 173 to 175°)", "H3, H4, H5, H6, H8 and H9": "1 O at 0.98 to 1.00 Å, facing 1 O at 1.64 to 1.72 Å (O–H···O 174 to 179°)", "H7": "1 O at 0.97 Å, facing 1 O at 2.03 Å (O–H···O 178°)"}, "shortest_distances_of_other_pairs_Å": {"Na–Na": 3.47}, "lowest_mixture_of_other_formulas": [{"formula": "Na2(OH)2·7H2O", "space_group": "P2_1/c", "share_of_atoms": 0.9, "formation_energy_eV_per_atom": -1.181, "structure_is_from": "the Materials Project"}, {"formula": "H2O", "space_group": "R-3", "share_of_atoms": 0.1, "formation_energy_eV_per_atom": -1.067, "structure_is_from": "the Materials Project"}], "energy_above_that_mixture_meV_per_atom": -2}, "structure": {"cell": {"a": 15.179, "b": 4.043, "c": 9.282, "beta": 116.62}, "sites": [["Na", "4c", 0.0455, 0, 0.3588], ["O", "4c", 0.0217, 0.5013, 0.2115], ["O", "4c", 0.1088, 0.0015, 0.6421], ["O", "4c", 0.1496, 0.5027, 0.0712], ["O", "4c", 0.2084, 0.0054, 0.4018], ["O", "4c", 0.2246, 0.5015, 0.8226], ["H", "4c", 0.0417, 0.5022, 0.886], ["H", "4c", 0.0712, 0.5002, 0.1703], ["H", "4c", 0.1487, 0.194, 0.7029], ["H", "4c", 0.1486, 0.8092, 0.7033], ["H", "4c", 0.1943, 0.3055, 0.1096], ["H", "4c", 0.1946, 0.6995, 0.1097], ["H", "4c", 0.1989, 0.502, 0.9013], ["H", "4c", 0.2331, 0.0064, 0.321], ["H", "4c", 0.2405, 0.1964, 0.4739]], "relaxed_in": "r²SCAN+rVV10", "before_relaxation": {"source": "a calculated one from the Materials Project", "space_group": "C2", "cell": {"a": 15.147, "b": 4.037, "c": 9.278, "beta": 116.49}, "sites": [["Na", "4c", 0.0456, 0, 0.3568], ["O", "4c", 0.0224, 0.5013, 0.2085], ["O", "4c", 0.1084, 0.0016, 0.6412], ["O", "4c", 0.1509, 0.5022, 0.0689], ["O", "4c", 0.2095, 0.0046, 0.4029], ["O", "4c", 0.2244, 0.5014, 0.8222], ["H", "4c", 0.0415, 0.502, 0.8885], ["H", "4c", 0.0721, 0.5003, 0.1671], ["H", "4c", 0.1484, 0.1949, 0.7015], ["H", "4c", 0.1482, 0.8084, 0.7018], ["H", "4c", 0.1955, 0.3034, 0.1088], ["H", "4c", 0.1957, 0.7006, 0.1089], ["H", "4c", 0.1973, 0.5016, 0.8995], ["H", "4c", 0.2342, 0.005, 0.3217], ["H", "4c", 0.2411, 0.1971, 0.4753]]}}, "notes_on_the_results": {"notes": ["Through its 5 O, Na shares an edge with 1 Na, and corners with 2 Na (Na–O–Na 117°).", "The strongest bonds, judged by their lengths, form chains and separate H₂O and OH groups, and the shortest contact between those is O–H at 1.64 Å. That joins two of one kind of part, and not parts of different kinds. Between atoms other than H it is O–O at 2.63 Å.", "Another structure of this formula, one from the Materials Project in space group P2_12_12_1, lies 5 meV per atom above the crystal, which counts as a tie, and its volume is about 6% smaller.", "No moments survive from a start with parallel spins.", "The band gap is indirect, from the zone-boundary point k = (0.5, 0.5, −0.5) to Γ. The least direct gap lies at Γ. Here k is in the reciprocal axes of the conventional cell."]}, "run_times": {"relaxation_and_ground_state": ["The learned potential PET-MAD, first guess at the structure, which DFT may not use (30 atoms): 23 s on 4 vCPUs (AMD EPYC).", "r²SCAN+rVV10 single point (30 atoms, 48 k-points, spin-polarised): 12 s on 16 vCPUs (Intel Xeon).", "r²SCAN+rVV10 relaxation, 2 runs (30 atoms): 17 s (48 k-points, 7 steps) and 21 s (160 k-points, 2 steps) on 16 vCPUs (Intel Xeon).", "r²SCAN+rVV10 single point with band energies, 2 runs (30 atoms, 48 k-points): 15 s (bands at 86 k-points) and 15 s (bands at 28 k-points) on 16 vCPUs (Intel Xeon).", "Together these used 23 vCPU-minutes."]}}